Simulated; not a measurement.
{"series": "Capture at the levels of Ta_i in wurtzite GaN", "what_changes": "the charge", "about": "These values are gathered from the members' own records, and the series may have further members that aren't given here. A pair of members is compared in the methods that have both. The methods disagree on it if two put it in opposite orders, each by more than any stated margin, and it's otherwise too close to tell if one is within that margin. Signs are counted likewise. A percentage is null where the mean size is within the margin. Agreement between methods doesn't show that they're right.", "quantities": [{"quantity": "the level above the valence band, in eV", "methods_and_checks": ["DFT, in supercells of 120 to 224 sites, with the screened hybrid HSE06, r²SCAN with 1/ε∞ of exact exchange (DD-r²SCAN), the middle-range hybrid HISS and plain r²SCAN. Each has its own band edges and its own curves, along the line between the two charges' minima. A small v is a vacancy. HSE06's levels passed their lab check, missing 55 measured ones, mostly in Si, Ge and GaN, by 0.13 eV on average (10% of the gap), while HISS's and r²SCAN's failed it. HSE06's differences within a host missed by 0.14 eV, nearly their own mean size, its only three in oxides were about 0.4 eV too shallow, and no gate oxide or silicon nitride was checked."], "members": [{"member": "(+5/+4)", "note": "Its own record has further notes. The search for starts, in HSE06 or r²SCAN, met a state well under its own lowest Ta_i(+5), at this charge or another, in which the host had rearranged further or another defect had formed. That state wasn't taken as a start.", "HSE06": 0.68, "DD-r²SCAN": 0.83, "HISS": 0.97, "r²SCAN": 0.16}, {"member": "(+3/+2)", "note": "Its own record has further notes. In Ta_i(+3) the added Ta has taken a site of Ga, and the atom between the sites is the Ga that it ousted. In Ta_i(+2) the added Ta has taken a site of Ga, and the atom between the sites is the Ga that it ousted. The search for starts, in HSE06 or r²SCAN, met a state well under its own lowest Ta_i(+3), at this charge or another, in which the host had rearranged further or another defect had formed. That state wasn't taken as a start."}]}, {"quantity": "the mean of the two charges' relaxation energies, in eV", "methods_and_checks": ["DFT, in supercells of 120 to 224 sites, with the screened hybrid HSE06, r²SCAN with 1/ε∞ of exact exchange (DD-r²SCAN), the middle-range hybrid HISS and plain r²SCAN. Each has its own band edges and its own curves, along the line between the two charges' minima. A small v is a vacancy. These missed their lab check: 20 in HSE06, mostly in GaN, were too large by 0.17 eV on average (53% of their mean), as an offset and not a factor, though changes within a host were good to 28%."], "members": [{"member": "(+5/+4)", "note": "Its own record has further notes.", "HSE06": 0.74, "DD-r²SCAN": 0.78, "HISS": 0.8, "r²SCAN": 0.72}, {"member": "(+3/+2)", "note": "Its own record has further notes. In Ta_i(+3) the added Ta has taken a site of Ga, and the atom between the sites is the Ga that it ousted. In Ta_i(+2) the added Ta has taken a site of Ga, and the atom between the sites is the Ga that it ousted. r²SCAN's rests on an extended curve."}]}, {"quantity": "the classical barrier to capturing an electron, in eV, where the level is in the gap and the curves give one under 2.5", "methods_and_checks": ["DFT, in supercells of 120 to 224 sites, with the screened hybrid HSE06, r²SCAN with 1/ε∞ of exact exchange (DD-r²SCAN), the middle-range hybrid HISS and plain r²SCAN. Each has its own band edges and its own curves, along the line between the two charges' minima. A small v is a vacancy. These missed their lab check: half of 16 in HSE06 were 0.12 to 2.3 eV where the measured activation energy is under 0.09, so a high one doesn't show that the real capture is slow."], "members": [{"member": "(+5/+4)", "note": "Its own record has further notes. HSE06's, DD-r²SCAN's, HISS's and r²SCAN's rest on an extended curve."}, {"member": "(+3/+2)", "note": "Its own record has further notes. In Ta_i(+3) the added Ta has taken a site of Ga, and the atom between the sites is the Ga that it ousted. In Ta_i(+2) the added Ta has taken a site of Ga, and the atom between the sites is the Ga that it ousted. HSE06's, DD-r²SCAN's and r²SCAN's rest on an extended curve.", "r²SCAN": 0.0}]}, {"quantity": "the classical barrier to capturing a hole, in eV, where the level is in the gap and the curves give one under 2.5", "methods_and_checks": ["DFT, in supercells of 120 to 224 sites, with the screened hybrid HSE06, r²SCAN with 1/ε∞ of exact exchange (DD-r²SCAN), the middle-range hybrid HISS and plain r²SCAN. Each has its own band edges and its own curves, along the line between the two charges' minima. A small v is a vacancy. These missed their lab check: half of 16 in HSE06 were 0.12 to 2.3 eV where the measured activation energy is under 0.09, so a high one doesn't show that the real capture is slow."], "members": [{"member": "(+5/+4)", "note": "Its own record has further notes.", "HSE06": 0.0, "DD-r²SCAN": 0.0, "HISS": 0.02}, {"member": "(+3/+2)", "note": "Its own record has further notes. In Ta_i(+3) the added Ta has taken a site of Ga, and the atom between the sites is the Ga that it ousted. In Ta_i(+2) the added Ta has taken a site of Ga, and the atom between the sites is the Ga that it ousted."}]}]}